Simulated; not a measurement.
{"formula": "Sc3ZnN", "space_group": "Pm-3m", "property": "Raman spectrum", "method": {"name": "harmonic modes at Γ, from force constants by perturbation theory in r²SCAN", "program": "The DFT code, with our own scripts for the modes and their symmetries", "known_error": "In our tests on 8 metals, half of 23 measured Raman lines were met within 2.1%, but three were 13 to 15% off."}, "notes": ["The k-points can move a metal's low modes far: in our tests a denser mesh raised one by half in one metal, and made a large imaginary one real in another."], "caution": "Some of these results are doubtful; see the notes after them.", "values": {"lines_allowed_by_symmetry": 0, "strongest_line_cm-1": null, "strongest_line_percent_of_area": null, "strongest_line_efficiency_1e-9_per_cm_per_sr": 0, "total_efficiency_1e-9_per_cm_per_sr": 0, "lines": [], "optical_modes_by_where_symmetry_allows_them": {"infrared": "3T1u", "neither Raman nor infrared": "T2u"}}, "structure": {"cell": {"a": 4.387}, "sites": [["Sc", "3c", 0, 0.5, 0.5], ["Zn", "1a", 0, 0, 0], ["N", "1b", 0.5, 0.5, 0.5]], "relaxed_in": "r²SCAN", "starting_structure": "a calculated one, made by putting other elements into a structure from the Materials Project or the Crystallography Open Database and relaxing it with the learned potential PET-OMat"}, "ground_state": {"method": "r²SCAN", "program": "dft", "energy_above_hull_meV_per_atom": 11, "magnetic_order": "none"}, "notes_on_the_results": {"notes": ["There is no first-order Raman line. Weaker scattering by pairs of phonons isn't calculated.", "Its harmonic spectrum, by frozen waves, has a mode of 74i cm⁻¹ at R, so the crystal may distort at 0 K, and all of this is for the undistorted structure.", "The remaining notes are on the crystal's structure and ground state.", "The crystal lies 11 meV per atom above another structure of this formula, one from OQMD in space group R-3c."]}, "run_times": {"this_property": ["r²SCAN DFPT Γ-point phonons with their ground state (5 atoms, 11×11×11 k-mesh): 2.0 min on 16 vCPUs (Intel Xeon)."]}}